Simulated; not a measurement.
{"material": "amorphous SiO₂/largely crystalline HfO₂ with an oxide layer of 50% W and 50% Zr, at 10.9×10¹⁴ cations/cm²", "family": "thinner and thicker dipole layers between amorphous silica and largely crystalline hafnia", "design": {"dopant": "Zr", "codopant": "W", "share": 50, "cations": 12}, "added_cations_1e14_per_cm2": {"W": 5.44, "Zr": 5.44}, "method": "Learned potentials made this structure. NEP89 quenched the two films, and PET-MAD relaxed them, and then, with every mass set to 25 u, melted the middle of the stack at 5000 K, held it at 3200 K for 4.5 ps, cooled it to 1400 K in 9 ps and then to 100 K, and relaxed it. r²SCAN at 500 eV (PAW, Γ point, dipole correction) then relaxed it for up to 12 steps, towards 0.12 eV/Å. Atoms tagged 0 stayed where the potentials put them, and those tagged 2 moved as one body. The undoped stacks' and crystalline oxides' values were calculated beforehand in the DFT code, with the same PAW files. A threshold shift is the vacuum step of a blank, which is the same stack with a layer of HfO₂, less this stack's. The blank's layer has as many cations as this one. What HSE06 adds to the blank is taken from a blank with eight. No cell was tested for whether bonds still join the silica to the hafnia.", "check_against_measurements": "At this dose the method failed its check. With La, Al and Y, mean shifts from the blank were 0.37 V off, where predicting no shift gives 0.29, though the three came out in the measured order. From the stack with no layer, which wasn't the check's zero, they were 0.20 V off. The measured values were interpolated or scaled from other doses, and the other elements and quantities are unchecked at this one. No measured shift was compared for W. No measured shift was compared for Zr.", "limits": "There is no silicon channel, gate metal or fixed charge, and the layer was put at the interface by hand. The potentials have no explicit long-range electrostatics. PET-MAD's energies favour large dipoles more than r²SCAN's do, so it probably exaggerates differences between layers. The slab's free faces can set its gap. The melt's height is fixed by an assumed volume for each oxide, which the added thickness mostly repeats.", "note": "This is one small glass. Its step scatters from glass to glass by 0.6 to 1.2 V, depending on the layer, so only the mean of many is a prediction. A state's shares are as the DFT code divides it among the atoms, and another division would give other shares.", "zero_of_the_shifts": "The blank only adds HfO₂ to HfO₂, which should shift nothing, yet its vacuum step lies 0.41 ± 0.05 V from that of the stack with no layer, for an unknown cause. So the zero of these shifts is unsure by about that much, and those from the blank were mostly more negative than the measured ones. This layer's mean shift is negative from the blank and positive from the stack with no layer, so the calculation doesn't show which way it moves a threshold.", "threshold_shift_of_all_cells_V": {"mean": -0.16, "standard_error": 0.068, "cells": 128, "mean_from_the_stack_with_no_layer": 0.25}, "r2SCAN": {"vacuum_step_hafnia_less_silica_eV": 0.328, "slab_gap_eV": 2.45, "highest_filled_state_shares": {"O": 0.94, "Si": 0.0, "Hf": 0.05, "W": 0.0, "Zr": 0.01}, "lowest_empty_state_shares": {"O": 0.39, "Si": 0.03, "Hf": 0.0, "W": 0.55, "Zr": 0.03}, "threshold_shift_V": -1.853, "largest_force_left_eV_per_angstrom": 0.314, "dopants": {"W": {"effective_coordination_number": 4.56, "oxygen_bond_angstrom": 1.836, "share_of_its_oxygens_on_Si": 0.21, "share_of_its_oxygens_on_Hf": 0.39}, "Zr": {"effective_coordination_number": 5.62, "oxygen_bond_angstrom": 2.095, "share_of_its_oxygens_on_Si": 0.21, "share_of_its_oxygens_on_Hf": 0.46}}, "Si_O_Si_bridges": 42, "oxygens_on_one_Si": 11, "O_O_bonds": 0}, "structure_from_the_learned_potentials": {"cell_angstrom": [10.5, 10.5, 32.0], "elements": "O O Si Si O O O O O Si O O O Si Si Si O O Si O Si O O Si O Si O Si O O O O O O O Si Si O Si O Si Si Si O O O Si Si O Si O O O O Si O O Si O O O O O O Si O O O O O Si O Hf O O O O Hf Hf Hf O O O O O Hf O Hf O Hf O O O O Hf Hf O O Hf O O O Hf Hf Hf O O O O Hf O O Hf O O Hf Hf O O O O O O O O Hf O Hf O O O O Hf O O O Hf Hf O Hf O O Hf O W O O O O O O O O O Zr O O O O O O O O O O Zr Zr Zr O W O O W O Zr O W O O W W O O O O Zr", "tags": "010111000101001111101011001110110110000000100001010000011011101101010011221212221111212121112222121211121222112221121122122111121112122122211212111111111111111111111111111111111111111111", "positions_angstrom": [[4.548, 9.423, 6.445], [9.835, 3.419, 9.62], [1.286, 8.733, 9.054], [0.457, 2.037, 10.053], [5.122, 9.779, 20.192], [3.999, 2.26, 11.326], [8.358, 1.677, 8.616], [8.595, 7.397, 7.909], [8.01, 4.345, 7.721], [4.384, 5.598, 10.295], [7.079, 8.586, 5.956], [10.112, 0.955, 10.864], [4.397, 6.359, 8.832], [4.321, 5.8, 7.336], [6.228, 6.886, 12.593], [2.156, 9.359, 11.963], [9.028, 8.35, 10.574], [7.36, 5.824, 13.043], [9.358, 4.617, 10.789], [0.946, 1.65, 8.598], [9.353, 7.284, 9.374], [2.76, 8.645, 8.367], [5.951, 1.53, 9.839], [0.12, 7.076, 14.251], [8.089, 6.135, 5.73], [7.242, 4.876, 6.376], [0.71, 9.531, 12.652], [4.606, 2.486, 9.842], [2.983, 8.134, 12.496], [6.336, 0.711, 5.474], [0.774, 1.511, 13.111], [2.909, 5.596, 11.086], [6.229, 2.314, 7.513], [2.39, 3.702, 18.332], [2.126, 3.856, 12.882], [0.662, 1.818, 6.987], [0.393, 9.435, 6.38], [3.767, 2.085, 8.448], [6.037, 2.273, 5.915], [2.039, 2.406, 6.411], [8.977, 3.139, 8.185], [6.831, 1.205, 8.514], [10.324, 0.362, 12.396], [0.237, 0.528, 6.081], [6.647, 10.227, 7.893], [4.456, 2.57, 5.775], [3.451, 2.866, 7.03], [8.653, 8.586, 12.184], [1.895, 8.942, 5.938], [1.687, 5.152, 12.08], [9.952, 2.892, 6.902], [6.951, 3.549, 5.404], [3.434, 4.455, 7.312], [9.718, 8.455, 5.786], [8.378, 7.651, 6.322], [4.874, 4.093, 9.884], [8.647, 3.839, 14.346], [3.227, 8.516, 6.793], [9.551, 7.606, 13.152], [0.27, 5.031, 11.36], [3.257, 6.938, 16.154], [3.613, 6.975, 6.466], [6.418, 3.919, 18.43], [5.449, 6.332, 11.257], [6.135, 9.835, 6.395], [8.812, 5.836, 9.922], [0.512, 7.299, 9.231], [7.08, 8.234, 12.291], [0.296, 9.447, 7.993], [5.799, 5.492, 6.77], [7.605, 4.238, 13.206], [1.695, 9.445, 10.408], [1.456, 0.12, 25.066], [5.291, 8.874, 24.587], [1.487, 0.04, 22.925], [0.088, 0.124, 26.539], [3.657, 8.076, 21.605], [9.293, 1.87, 26.167], [1.456, 7.12, 25.065], [9.293, 8.868, 26.169], [2.795, 7.762, 18.925], [0.223, 1.426, 19.904], [10.102, 3.59, 18.282], [9.07, 0.173, 21.947], [5.336, 7.123, 26.545], [5.369, 9.137, 22.173], [8.148, 0.12, 26.595], [3.242, 4.94, 22.314], [2.568, 1.87, 24.783], [0.131, 5.421, 22.365], [3.993, 3.183, 22.792], [5.42, 2.368, 20.518], [0.089, 7.123, 26.54], [8.148, 3.621, 26.594], [4.04, 8.869, 26.17], [6.705, 7.12, 25.071], [2.384, 9.994, 20.291], [0.041, 5.376, 24.582], [4.477, 3.274, 19.001], [7.816, 1.87, 24.783], [9.777, 6.296, 15.437], [4.839, 9.251, 17.827], [8.416, 4.147, 19.337], [1.456, 3.62, 25.066], [6.612, 9.097, 18.96], [8.147, 7.119, 26.596], [5.336, 0.122, 26.544], [7.817, 5.371, 24.782], [1.648, 5.32, 20.951], [5.673, 1.963, 22.373], [7.819, 8.87, 24.783], [5.337, 3.622, 26.546], [4.04, 5.37, 26.172], [1.528, 6.91, 22.934], [1.441, 3.748, 22.968], [4.041, 1.869, 26.172], [8.63, 8.556, 22.369], [8.906, 6.484, 22.47], [0.042, 8.875, 24.583], [5.29, 5.375, 24.588], [7.304, 5.349, 20.448], [0.088, 3.622, 26.538], [2.896, 3.621, 26.594], [6.598, 0.133, 22.915], [4.922, 6.008, 21.945], [2.549, 1.711, 22.439], [6.769, 3.643, 22.929], [6.705, 0.119, 25.072], [6.692, 7.534, 23.006], [2.423, 2.408, 20.662], [9.816, 4.163, 20.932], [2.896, 0.12, 26.594], [6.874, 5.57, 22.283], [0.041, 1.875, 24.581], [2.569, 8.871, 24.779], [4.129, 0.482, 22.42], [9.292, 5.37, 26.168], [6.704, 3.621, 25.071], [5.29, 1.876, 24.588], [4.101, 6.62, 19.907], [3.892, 4.627, 20.368], [2.895, 7.12, 26.593], [1.745, 8.836, 21.878], [2.568, 5.371, 24.781], [4.953, 3.619, 14.982], [10.368, 8.456, 21.401], [3.694, 2.275, 13.988], [8.335, 5.065, 17.246], [2.262, 9.975, 17.5], [4.188, 3.259, 16.59], [8.322, 3.86, 11.731], [1.656, 2.618, 10.847], [6.076, 2.016, 15.445], [3.927, 1.296, 18.598], [1.816, 8.017, 17.139], [8.635, 9.959, 19.166], [7.208, 8.748, 20.976], [1.066, 3.892, 15.718], [10.261, 8.424, 17.349], [1.273, 7.987, 14.953], [7.676, 7.554, 17.465], [7.659, 10.092, 15.307], [8.86, 1.954, 16.412], [8.86, 10.166, 12.616], [0.976, 6.112, 17.378], [1.038, 3.544, 19.797], [3.245, 6.987, 14.165], [6.261, 5.747, 17.569], [1.313, 6.17, 13.35], [7.335, 0.984, 16.241], [5.163, 7.115, 13.77], [3.607, 4.888, 14.629], [9.139, 0.765, 20.268], [6.759, 0.427, 17.829], [2.52, 4.848, 16.704], [6.114, 3.592, 13.406], [3.525, 10.098, 18.817], [4.312, 5.417, 18.046], [9.49, 6.321, 19.12], [9.414, 6.852, 17.456], [2.609, 2.062, 12.575], [2.928, 0.233, 12.29], [6.008, 4.935, 15.68], [8.081, 2.192, 20.031], [5.825, 7.167, 19.137], [9.676, 3.84, 16.106]]}, "structure_after_r2SCAN": {"cell_angstrom": [10.5, 10.5, 32.0], "elements": "O O Si Si O O O O O Si O O O Si Si Si O O Si O Si O O Si O Si O Si O O O O O O O Si Si O Si O Si Si Si O O O Si Si O Si O O O O Si O O Si O O O O O O Si O O O O O Si O Hf O O O O Hf Hf Hf O O O O O Hf O Hf O Hf O O O O Hf Hf O O Hf O O O Hf Hf Hf O O O O Hf O O Hf O O Hf Hf O O O O O O O O Hf O Hf O O O O Hf O O O Hf Hf O Hf O O Hf O W O O O O O O O O O Zr O O O O O O O O O O Zr Zr Zr O W O O W O Zr O W O O W W O O O O Zr", "tags": "010111000101001111101011001110110110000000100001010000011011101101010011221212221111212121112222121211121222112221121122122111121112122122211212111111111111111111111111111111111111111111", "positions_angstrom": [[4.548, 9.423, 6.445], [9.859, 3.446, 9.584], [1.286, 8.733, 9.054], [0.495, 2.076, 10.053], [5.284, 9.765, 19.953], [4.04, 2.351, 11.323], [8.358, 1.677, 8.616], [8.595, 7.397, 7.909], [8.01, 4.345, 7.721], [4.45, 5.59, 10.28], [7.079, 8.586, 5.956], [10.145, 1.008, 10.867], [4.397, 6.359, 8.832], [4.321, 5.8, 7.336], [6.3, 6.926, 12.546], [2.201, 9.405, 11.915], [9.054, 8.425, 10.513], [7.43, 5.864, 12.992], [9.403, 4.649, 10.751], [0.946, 1.65, 8.598], [9.358, 7.313, 9.368], [2.76, 8.645, 8.367], [5.95, 1.522, 9.831], [0.17, 7.069, 14.159], [8.089, 6.135, 5.73], [7.242, 4.876, 6.376], [0.778, 9.581, 12.642], [4.627, 2.505, 9.833], [3.039, 8.162, 12.38], [6.336, 0.711, 5.474], [0.823, 1.547, 13.112], [2.981, 5.574, 11.056], [6.229, 2.314, 7.513], [2.446, 3.792, 18.191], [2.167, 3.882, 12.869], [0.662, 1.818, 6.987], [0.393, 9.435, 6.38], [3.767, 2.085, 8.448], [6.037, 2.273, 5.915], [2.039, 2.406, 6.411], [8.977, 3.139, 8.185], [6.831, 1.205, 8.514], [10.383, 0.402, 12.391], [0.237, 0.528, 6.081], [6.647, 10.227, 7.893], [4.456, 2.57, 5.775], [3.451, 2.866, 7.03], [8.706, 8.633, 12.137], [1.895, 8.942, 5.938], [1.736, 5.149, 12.028], [9.952, 2.892, 6.902], [6.951, 3.549, 5.404], [3.434, 4.455, 7.312], [9.718, 8.455, 5.786], [8.378, 7.651, 6.322], [4.955, 4.103, 9.816], [8.739, 3.871, 14.247], [3.227, 8.516, 6.793], [9.623, 7.624, 13.038], [0.323, 5.059, 11.293], [3.239, 6.93, 16.032], [3.613, 6.975, 6.466], [6.548, 3.682, 18.225], [5.518, 6.332, 11.226], [6.135, 9.835, 6.395], [8.822, 5.872, 9.918], [0.512, 7.299, 9.231], [7.136, 8.273, 12.216], [0.296, 9.447, 7.993], [5.799, 5.492, 6.77], [7.674, 4.274, 13.14], [1.672, 9.491, 10.379], [1.598, 0.063, 24.771], [5.433, 8.817, 24.292], [1.653, 0.001, 22.642], [0.23, 0.066, 26.244], [3.786, 8.035, 21.348], [9.435, 1.812, 25.872], [1.598, 7.063, 24.77], [9.435, 8.811, 25.874], [2.881, 7.806, 18.69], [0.409, 1.432, 20.185], [10.161, 3.378, 18.174], [9.216, 0.061, 22.065], [5.478, 7.066, 26.25], [5.514, 9.097, 21.909], [8.29, 0.062, 26.3], [3.435, 4.856, 22.105], [2.71, 1.813, 24.488], [0.282, 5.377, 22.104], [4.154, 3.103, 22.534], [5.537, 2.317, 20.291], [0.231, 7.066, 26.245], [8.29, 3.563, 26.299], [4.182, 8.811, 25.875], [6.847, 7.063, 24.776], [2.586, 10.018, 20.039], [0.183, 5.318, 24.287], [4.509, 3.197, 18.835], [7.958, 1.813, 24.488], [9.874, 6.229, 15.293], [5.087, 9.195, 17.597], [8.462, 3.747, 19.226], [1.598, 3.563, 24.771], [6.851, 9.057, 18.769], [8.289, 7.062, 26.301], [5.478, 0.065, 26.249], [7.959, 5.314, 24.487], [1.792, 5.27, 20.693], [5.872, 1.911, 22.113], [7.961, 8.812, 24.488], [5.479, 3.565, 26.25], [4.182, 5.312, 25.876], [1.616, 6.9, 22.646], [1.599, 3.663, 22.644], [4.183, 1.812, 25.877], [8.775, 8.477, 22.217], [9.05, 6.419, 22.154], [0.184, 8.817, 24.288], [5.432, 5.318, 24.293], [7.426, 5.336, 19.961], [0.23, 3.564, 26.243], [3.038, 3.564, 26.299], [6.737, 0.075, 22.648], [5.086, 5.968, 21.734], [2.726, 1.635, 22.086], [6.934, 3.648, 22.598], [6.847, 0.062, 24.777], [6.859, 7.455, 22.714], [2.752, 2.412, 20.299], [9.881, 4.117, 20.722], [3.038, 0.062, 26.299], [7.044, 5.537, 21.883], [0.183, 1.818, 24.286], [2.711, 8.813, 24.484], [4.298, 0.436, 22.152], [9.434, 5.313, 25.873], [6.846, 3.563, 24.776], [5.432, 1.818, 24.292], [4.116, 6.616, 19.726], [4.077, 4.619, 20.174], [3.037, 7.062, 26.298], [1.875, 8.82, 21.601], [2.71, 5.313, 24.486], [5.122, 3.694, 14.956], [10.492, 8.555, 21.142], [3.747, 2.266, 13.967], [8.588, 5.091, 17.332], [2.51, 9.965, 17.196], [4.198, 3.289, 16.466], [8.366, 3.876, 11.668], [1.693, 2.687, 10.814], [6.15, 2.039, 15.393], [4.158, 1.229, 18.288], [1.827, 8.128, 16.952], [8.932, 9.96, 19.101], [7.405, 8.778, 20.776], [1.196, 3.93, 15.607], [10.324, 8.473, 17.19], [1.307, 8.029, 14.825], [7.798, 7.506, 17.533], [7.735, 10.142, 15.104], [8.978, 2.005, 16.174], [8.919, 10.199, 12.585], [0.978, 6.106, 17.292], [1.152, 3.468, 19.654], [3.322, 7.018, 14.058], [6.494, 5.696, 17.775], [1.382, 6.203, 13.252], [7.473, 1.008, 16.09], [5.24, 7.202, 13.713], [3.792, 4.949, 14.504], [9.348, 0.611, 20.383], [7.049, 0.398, 17.712], [2.655, 4.893, 16.563], [6.194, 3.62, 13.325], [3.764, 10.04, 18.573], [4.489, 5.428, 17.887], [9.807, 6.644, 19.234], [9.63, 6.834, 17.551], [2.667, 2.093, 12.585], [2.982, 0.278, 12.202], [6.186, 4.895, 15.73], [8.158, 1.956, 20.211], [5.868, 7.202, 19.134], [9.807, 3.944, 15.98]]}, "run_times": ["melt and quench of 2 cells with the learned potential PET-MAD, 64 runs (186 atoms): 4,592 to 6,851 s each on 4 vCPUs (AMD EPYC).", "r²SCAN relaxation, 128 runs (186 atoms): 148 to 1,033 s each on 16 vCPUs (AMD EPYC, Intel Xeon).", "HSE06 single point, 4 runs (186 atoms): 611 to 1,264 s each on 16 vCPUs (AMD EPYC, Intel Xeon)."]}